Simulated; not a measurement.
{"formula": "Ba4NiGa3", "space_group": "Pmm2", "property": "orbital make-up of the electronic states", "method": {"name": "r²SCAN, with Löwdin's projections of the states", "program": "our DFT code", "known_error": "In our tests on 61 crystals, our DFT code and VASP agreed within 0.05 eV on a centre and 1 point on a share nine times in ten, but another choice of orbitals often changes a share by 10 to 60% of itself, and typically moves a centre by 0.1 eV, or by 0.3 for an early metal's d and 0.7 for a metal's p."}, "notes": ["Our DFT code projects the states on free atoms' orbitals, made orthogonal by Löwdin's method, and our own script averages over energy, so counts and shares are approximate.", "A shell's centre is the mean energy of the middle 80% of its filled states, over all its element's atoms, and its marks are the means around their 10% and 90% points. Its count includes its share of the bonds, so a formally empty shell has one too.", "Energies are from the Fermi level, and states are counted down to −12 eV, or −17 for Ba 5p, Ga 4s and Ga 4p. A shell may have gaps between its marks, so its centre is a mean and needn't be a level. Weight in a distant band can pull a mark far out, and the centre too.", "Densities of states are of both spins, and are converged to about 5%, except beside narrow peaks and in dips. Those at the Fermi level are averaged over about 0.1 eV, so beside a steep edge they take in its tail.", "The rest of the states lies in shells that aren't named, such as most elements' outer s, or in no orbital, as between the atoms. Most metals' empty p shells aren't projected on, so their neighbours' counts and shares take in part of that weight.", "The empty d shell of Ba is projected on for the shares, and not for the counts.", "The d shell of Ba is wide enough to take in part of the neighbours' states, so its weight at the Fermi level can be too high.", "These states are calculated without spin–orbit coupling, which would split Ba 5p."], "values": {"filled_shells": {"Ba 5p": {"electrons_per_atom": 6.0, "centre_eV": -14.22, "lower_mark_eV": -14.6, "upper_mark_eV": -13.9}, "Ni 3d": {"electrons_per_atom": 9.0, "centre_eV": -1.48, "lower_mark_eV": -2.0, "upper_mark_eV": -0.9}, "Ga 4s": {"electrons_per_atom": 1.4, "centre_eV": -6.08, "lower_mark_eV": -7.7, "upper_mark_eV": -3.0}, "Ga 4p": {"electrons_per_atom": 3.0, "centre_eV": -1.68, "lower_mark_eV": -6.3, "upper_mark_eV": -0.3}}, "states_at_the_fermi_level_per_eV_per_atom": 0.73, "mean_states_per_eV_per_atom_in_ranges_from_the_fermi_level": {"−1.5 to 0 eV": 1.01, "−0.3 to 0 eV": 0.71, "0 to 0.3 eV": 1.01, "0 to 1.5 eV": 0.86}, "shares_at_the_fermi_level_percent": {"Ba 5d": 57, "Ga 4p": 26, "Ni 3d": 8, "Ga 4s": 1, "the rest": 9}, "states_at_the_fermi_level_per_eV_per_atom_of_its_element": {"Ba 5d": 0.83, "Ni 3d": 0.48, "Ga 4s": 0.015, "Ga 4p": 0.5}}, "structure": {"cell": {"a": 4.572, "b": 5.281, "c": 10.925}, "sites": [["Ba", "1a", 0, 0, 0], ["Ba", "1b", 0, 0.5, 0.4736], ["Ba", "1c", 0.5, 0, 0.6854], ["Ba", "1d", 0.5, 0.5, 0.1844], ["Ni", "1a", 0, 0, 0.3154], ["Ga", "1b", 0, 0.5, 0.7865], ["Ga", "1c", 0.5, 0, 0.3606], ["Ga", "1d", 0.5, 0.5, 0.8864]], "relaxed_in": "r²SCAN", "starting_structure": "a calculated one from the Alexandria database"}, "ground_state": {"method": "r²SCAN", "program": "our DFT code", "energy_above_hull_meV_per_atom": 62, "magnetic_order": "none"}, "notes_on_the_results": {"notes": ["Within 1.5 eV of the Fermi level the density of states, per eV and atom and averaged over about 0.1 eV, is highest (2.29) at −1.30 eV. It stays above half of that from −1.88 to −1.07 eV, which reaches beyond those 1.5 eV. Within 1.5 eV of the Fermi level it is lowest (0.41) at +0.45 eV."]}, "run_times": {"this_property": ["Our DFT code, r²SCAN single point with density of states, 2 runs (8 atoms, 224 k-points, 1,092-point k-mesh for the density of states): 33 to 55 s each on 16 vCPUs (AMD EPYC).", "Of these, the runs added for the analysis of the shells (methods run: r²SCAN) used 8.8 vCPU-minutes.", "Of these, the runs added for the analysis of the Fermi level (methods run: r²SCAN) used 15 vCPU-minutes.", "A calculation may also rest on runs that weren't added for it."]}}